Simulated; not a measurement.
{"formula": "LaBi3Se6", "space_group": "P2_1/m", "property": "point defect", "of": {"defect": "Pb on Bi's site", "site": ["Bi", "2e", 0.3385, 0.25, 0.4434]}, "method": {"name": "HSE06 supercell at one k-point, with the atoms held where r²SCAN+rVV10 left them after a search in PBEsol, and corrected for its size", "program": "VASP 6.6.1, with our DFT code for the band gap and the permittivities, and pydefect 0.10.1 for the correction"}, "notes": ["Spin–orbit coupling is left out, and could move a level in the 6p shell of Pb by half an eV or more, though hardly one in its 6s shell.", "Only the nearest neighbours are listed, so longer bonds may be left out.", "The remaining notes are on the crystal's structure and ground state.", "Without spin–orbit coupling, the gap in r²SCAN+rVV10 of a compound of Pb, Bi or Po can be far wider than the real one, as it is in PbTe and Bi₂Te₃.", "With spin–orbit coupling a gap in r²SCAN+rVV10 is usually too narrow, so it needn't be nearer the real one than the gap without."], "caution": "Some of these results are doubtful; see the notes after them.", "values": {"host_band_gap_eV": 1.57, "stable_charges": [0, -1], "further_charges_may_be_stable": true, "transition_levels": [{"charges": "0/-1", "above_valence_band_eV": null, "below_conduction_band_eV": null}]}, "structure": {"cell": {"a": 12.213, "b": 4.164, "c": 12.117, "beta": 108.36}, "sites": [["La", "2e", 0.1918, 0.25, 0.0419], ["Bi", "2e", 0.3385, 0.25, 0.4434], ["Bi", "2e", 0.5978, 0.25, 0.1505], ["Bi", "2e", 0.9711, 0.25, 0.6905], ["Se", "2e", 0.1193, 0.25, 0.4758], ["Se", "2e", 0.2439, 0.25, 0.8015], ["Se", "2e", 0.5723, 0.25, 0.3958], ["Se", "2e", 0.6065, 0.25, 0.9229], ["Se", "2e", 0.7701, 0.25, 0.7508], ["Se", "2e", 0.9669, 0.25, 0.1111]], "relaxed_in": "r²SCAN+rVV10", "starting_structure": "a calculated one from the Alexandria database"}, "ground_state": {"method": "r²SCAN+rVV10", "program": "our DFT code", "energy_above_hull_meV_per_atom": 3, "magnetic_order": "none"}, "notes_on_the_results": {"notes": ["Charges from +1 to −1 were calculated, in a supercell of 60 atoms whose images lie 12.1 Å apart. There, at one mean-value k-point, away from Γ, VASP relaxed twelve defect structures with PBEsol, and then, with r²SCAN+rVV10, the best at each charge that the defect held. A relaxation stops, often at its first step in the second functional, once it is predicted to gain under 4 meV more in the first or 8 meV in the second, and that gain is counted. One that runs out of steps may have up to 50 meV left. The size correction (after Kumagai and Oba) uses a static permittivity of 24 to 43 by axis. Of three sites it is on the one that is lowest at a charge of −1, by 0.04 and 0.06 eV in PBEsol. Its other charges were started only there, and on another site its levels may differ.", "VASP then ran HSE06 on two of the defect's structures and on the perfect cell, with the atoms held. Those are the states that were stable in r²SCAN or might become so, and the hybrid hasn't tested any other charge. The valence-band top is the perfect cell's highest level, moved by r²SCAN's step from its k-point to the true top, and the gap of 1.6 eV is HSE06's by our DFT code. These values leave out spin–orbit coupling, which narrows the ground state's gap by 0.72 eV.", "As the Fermi level rises through the gap, the defect's charge goes from 0 to −1. (0/−1) isn't settled: at a charge of 0, the search for a trapped hole found only one that has at most a quarter of its orbital on any one atom, and whose depth this method can't give. It isn't known whether the defect can turn positive.", "Counting from the valence-band top, the study from r²SCAN+rVV10's energies, in the same gap, has (0/−1) not settled.", "At a charge of −1, it has 6 Se at 2.94 to 3.16 Å, where Bi had 6 Se at 2.83 to 3.11 Å.", "In HSE06 some of the charge is in a band at a charge of 0, so that state is left out.", "These further numbers aren't settled. A state at a charge of 0 isn't counted, since some of the charge is in a band. If it is counted, then by HSE06's own states, at 0 and −1, (0/−1) lies 0.00 eV inside the valence band. The energy of a hole in a wide orbital depends on the cell. At its one k-point, the perfect crystal's highest filled level lies 0.17 eV below the valence-band top, and the hole gains up to 0.07 eV by exchange with itself.", "The remaining notes are on the crystal's structure and ground state.", "The ground state's band edges weren't searched for again with spin–orbit coupling, so its gap with that may be too wide."], "on_the_method": {"known_error": "Only two deep acceptors' levels were checked, which were 0.06 and 0.13 eV deeper than measured."}}, "run_times": {"this_property": ["Our DFT code, r²SCAN single point (20 atoms, 18 k-points): 16 s on 4 vCPUs (AMD EPYC).", "Our DFT code, r²SCAN single point (20 atoms, 81 k-points): 19 s on 16 vCPUs (Intel Xeon).", "Our DFT code, r²SCAN single point with band energies, 2 runs (20 atoms, 18 k-points): 16 s (bands at 34 k-points) and 33 s (bands at 67 k-points) on 16 vCPUs (AMD EPYC).", "Our DFT code, r²SCAN single point with band energies, 2 runs (20 atoms): 26 s (18 k-points, bands at 11 k-points) and 33 s (36 k-points, bands at 4 k-points) on 4 vCPUs (AMD EPYC).", "Our DFT code, HSE06 single point with band energies (20 atoms, 36 k-points, bands at 4 k-points): 94 min on 32 vCPUs (AMD EPYC).", "Our DFT code, r²SCAN DFPT Γ-point phonons, permittivity and Born charges with their ground state (20 atoms, 48 k-points, further k-points of its own for the field's response): 6.4 min on 16 vCPUs (AMD EPYC).", "pydefect, finite-size charge corrections, 15 runs: 2 to 3 s each on 4 vCPUs (AMD EPYC), summing to 31 s.", "Its runs, timed or not, include those on the perfect crystal, and the semilocal search for the defect's structures."]}}